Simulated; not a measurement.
{"formula": "CsBiGeS4", "space_group": "P2_1/c", "property": "the gap and the moments in a hybrid functional", "method": {"name": "a hybrid functional, starting from the crystal as relaxed in r²SCAN+rVV10", "program": "dft", "settings": {"hybrid": "PBE0"}, "run_in": "PBE0", "as_run": ["The DFT code calculated the crystal as relaxed in r²SCAN+rVV10, with no atom moved, in PBE0, which has 25% exact exchange at every range, with the rest of exchange and correlation from PBE."], "in_general": "Bands and any moments are made self-consistent in the hybrid from the ground state's magnetic order, with atoms held and without spin–orbit coupling. The less a crystal screens, the more exact exchange it needs. In our tests against 125 nonmagnetic solids' measured gaps, HSE06 was mostly nearer where PBE0 gave under 5 eV, which averaged 0.5 too wide. PBE0 was nearer above. Beyond 6.5 eV both fell short. The DFT code gives the levels and the moments, and our own scripts find the band edges among them.", "caveats": ["Spin–orbit coupling, which is left out, may narrow this gap. In our tests on 266 insulators with bismuth, pooled over methods from PBE and r²SCAN to hybrids and G₀W₀, it took 0.45 eV off the gap in the median, and up to 1.7."]}, "notes": ["The DFT code calculated the crystal as relaxed in r²SCAN+rVV10, with no atom moved, in PBE0, which has 25% exact exchange at every range, with the rest of exchange and correlation from PBE."], "structure": {"cell": {"a": 6.543, "b": 6.847, "c": 18.995, "beta": 111.41}, "sites": [["Cs", "4e", 0.2103, 0.2523, 0.4667], ["Bi", "4e", 0.3166, 0.7054, 0.2766], ["Ge", "4e", 0.1228, 0.2267, 0.6621], ["S", "4e", 0.1471, 0.1689, 0.7806], ["S", "4e", 0.2267, 0.7547, 0.4096], ["S", "4e", 0.3127, 0.5157, 0.1402], ["S", "4e", 0.3007, 0.008, 0.1496]], "relaxed_in": "r²SCAN+rVV10", "starting_structure": "a measured one from the Crystallography Open Database"}, "values": {"band_gap_by_PBE0_in_eV": 3.25}, "notes_on_the_results": {"notes": ["Band gap (PBE0): 3.25 eV, indirect, from a point near k = (0.21, 0.17, 0.25) to the zone-boundary point k = (0.5, 0, −1). The least direct gap is 3.44 eV, at the zone-boundary point k = (0.5, 0, −1). Spin–orbit coupling, which is left out, may narrow this gap. In our tests on 266 insulators with bismuth, pooled over methods from PBE and r²SCAN to hybrids and G₀W₀, it took 0.45 eV off the gap in the median, and up to 1.7. r²SCAN+rVV10's own gap is 2.11 eV, and its least direct gap is 2.24 eV. Here k is in the reciprocal axes of the conventional cell."]}, "run_times": {"this_calculation": ["PBE0 single point with band energies (28 atoms, 12 k-points, bands at 7 k-points): 58 s on 32 vCPUs (Intel Xeon)."]}}